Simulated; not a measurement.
{"formula": "ScNi3Al2", "space_group": "P6/mmm", "property": "relaxed structure and formation energy", "method": {"name": "r²SCAN", "program": "dft", "known_error": "On alloys and other crystals with few anions or none in our tests, it missed measured formation enthalpies by 0.05 eV per atom and volumes by 1.5% on average. Its competing phases and elements may have used any of our builds. Put on one zero, their energies agreed within 0.13 meV per atom in nine of ten, but about one magnetic run in fifty ended in another state."}, "notes": ["A learned potential took the relaxation's first steps, and DFT finished it. No distortion of lower symmetry was looked for, except any that an order of spins or orbitals brings, so the crystal may be unstable against one.", "The hull is built from a list of measured and predicted phases of these elements, in the same method. Most of those were relaxed by a learned potential and then loosely by DFT, which in a few left the potential's cell as it was.", "In our tests the cohesive energies of 22 transition metals missed by 0.4 eV per atom on average, and a compound carries its elements' errors in proportion.", "The states at the Fermi level are averaged over about 0.1 eV.", "The formation energy is relative to hcp Sc (ferromagnetic in r²SCAN, unlike the real metal; the moments lower that metal by about 40 meV per Sc atom), ferromagnetic fcc Ni and fcc Al.", "Our list of phases has no other structure of this formula, so none was compared."], "values": {"formation_energy_eV_per_atom": -0.564, "energy_above_hull_meV_per_atom": 76, "cohesive_energy_eV_per_atom": 4.76, "band_gap_eV": 0.0, "states_at_fermi_level_per_eV_per_atom": 0.45, "unenhanced_sommerfeld_coefficient_mJ_per_K2_per_mol_of_atoms": 1.05, "density_g_per_cm3": 5.51, "volume_Å3_per_atom": 13.81, "magnetic_order": "none", "dimensions_of_bonding": 3, "is_polar": false, "nearest_neighbours_Å": {"Ni–Al": 2.38, "Sc–Al": 2.9}, "neighbours": {"Sc": "6 Al at 2.90 Å and 12 Ni at 3.15 Å", "Ni": "4 Al at 2.38 Å, 4 Ni at 2.51 Å and 4 Sc at 3.15 Å [icosahedron]", "Al": "6 Ni at 2.38 Å, 3 Sc at 2.90 Å and 3 Al at 2.90 Å"}, "shortest_distances_of_other_pairs_Å": {"Sc–Sc": 3.78}, "lowest_mixture_of_other_formulas": [{"formula": "ScNi2Al", "space_group": "Fm-3m", "share_of_atoms": 0.667, "formation_energy_eV_per_atom": -0.622, "structure_is_from": "the Materials Project"}, {"formula": "NiAl", "space_group": "Pm-3m", "share_of_atoms": 0.333, "formation_energy_eV_per_atom": -0.676, "structure_is_from": "the Materials Project"}], "energy_above_that_mixture_meV_per_atom": 76}, "structure": {"cell": {"a": 5.03, "c": 3.781}, "sites": [["Sc", "1a", 0, 0, 0], ["Ni", "3g", 0.5, 0, 0.5], ["Al", "2c", "1/3", "2/3", 0]], "relaxed_in": "r²SCAN", "before_relaxation": {"source": "a calculated one from the Alexandria database", "space_group": "P6/mmm", "cell": {"a": 5.072, "c": 3.821}, "sites": [["Sc", "1a", 0, 0, 0], ["Ni", "3g", 0.5, 0, 0.5], ["Al", "2c", "1/3", "2/3", 0]]}}, "notes_on_the_results": {"notes": ["No lower state came from starting with parallel spins."]}, "run_times": {"relaxation_and_ground_state": ["The learned potential PET-OMat, first guess at the structure, which DFT may not use (6 atoms): 10 s on 4 vCPUs (AMD EPYC).", "r²SCAN single point, 5 runs (6 atoms): from 7 s (441 k-points, light settings) to 12 s (1,300 k-points) on 4 vCPUs (AMD EPYC), summing to 45 s.", "r²SCAN relaxation (6 atoms, 640 k-points, 8 steps): 22 s on 4 vCPUs (AMD EPYC).", "r²SCAN relaxation (6 atoms, 1,300 k-points, 4 steps): 7 s on 16 vCPUs (AMD EPYC).", "r²SCAN single point with band energies (6 atoms, 704 k-points, bands at 213 k-points): 13 s on 4 vCPUs (AMD EPYC).", "Together these used 7.9 vCPU-minutes."]}}